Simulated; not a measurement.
{"formula": "SrAl2O4", "space_group": "P2_1", "property": "an insulator's quasiparticle gap, as photoemission measures it", "method": {"name": "G₀W₀, starting from the crystal as relaxed in r²SCAN", "program": "dft", "settings": {"start": "HSE06"}, "as_run": ["G₀W₀ from HSE06, by the DFT code, on the structure that r²SCAN relaxed in the DFT code, with the screening's full dependence on frequency and without spin–orbit coupling or phonons."], "by_quantity": ["band gap, least direct gap: G₀W₀ from HSE06"], "in_general": "One step of many-body perturbation theory corrects a starting functional's band edges for screened exchange and correlation. Excitons, phonons and spin–orbit coupling, which usually lower absorption edges, are left out. Started from r²SCAN it averaged 0.1 eV above 24 simple solids' measured gaps, and started from HSE06 0.3, scattering by 0.2. From r²SCAN, shallow filled d levels left gaps too narrow, by 1.4 eV in CuCl and 0.5 in ZnO, probably partly because our basis is incomplete. The DFT code calculates the quasiparticle levels. Our own scripts extrapolate them in plane waves and k-points, interpolate the corrections onto the crystal's denser bands, and for heavy atoms may estimate spin–orbit coupling from its effect in r²SCAN."}, "notes": ["G₀W₀ from HSE06, by the DFT code, on the structure that r²SCAN relaxed in the DFT code, with the screening's full dependence on frequency and without spin–orbit coupling or phonons."], "values": {"band_gap_by_G₀W₀_from_HSE06_in_eV": 7.79, "least_direct_gap_by_G₀W₀_from_HSE06_in_eV": 7.87, "excess_of_the_least_direct_gap_over_the_band_gap_by_G₀W₀_from_HSE06_in_eV": 0.08}, "structure": {"cell": {"a": 5.164, "b": 8.808, "c": 8.445, "beta": 93.5}, "sites": [["Sr", "2a", 0.199, 0, 0.0303], ["Sr", "2a", 0.2516, 0.9929, 0.4898], ["Al", "2a", 0.2, 0.323, 0.32], ["Al", "2a", 0.2222, 0.3247, 0.7082], ["Al", "2a", 0.2713, 0.6547, 0.2], ["Al", "2a", 0.2883, 0.662, 0.8099], ["O", "2a", 0.0623, 0.1985, 0.8287], ["O", "2a", 0.0979, 0.8276, 0.7941], ["O", "2a", 0.1016, 0.5093, 0.7322], ["O", "2a", 0.1181, 0.275, 0.5131], ["O", "2a", 0.3439, 0.5027, 0.3282], ["O", "2a", 0.3541, 0.6064, 0.0082], ["O", "2a", 0.4083, 0.1769, 0.2687], ["O", "2a", 0.4369, 0.8218, 0.2639]], "relaxed_in": "r²SCAN", "starting_structure": "a measured one from the Crystallography Open Database"}, "notes_on_the_results": {"notes": ["Band gap by G₀W₀: 7.79 eV, indirect, from the zone-boundary point k = (0.5, 0, 0) to Γ. The least direct gap is 7.87 eV, at Γ. Here k is in the reciprocal axes of the conventional cell.", "In HSE06, G₀W₀'s two edge states lie 5.95 eV apart. With bare exact exchange in place of HSE06's exchange and correlation they would lie 14.2 eV apart, so screening takes back 6.4 eV. The quasiparticles' weights Z are 0.82 at the top and 0.88 at the bottom.", "Convergence: 16 k-points, with the screening and the empty bands cut off at 100 eV, give an unconverged 7.16 eV. Extrapolating the mesh, from 8 and 16 points, changes that by −0.01 eV. Extrapolating the basis, by runs with harder PAW files and cutoffs of up to 260 eV on a coarser mesh, from r²SCAN, and by a remainder that is fitted to higher cutoffs in small cells, changes it by +0.64 eV. The numerical error is about ±0.10 eV, mostly from the basis.", "Spin–orbit coupling changes r²SCAN's gap by under 0.02 eV."], "on_the_method": {"caveats": ["The numerical error is about ±0.10 eV, mostly from the basis."], "uncertainty_of_the_calculation": {"band gap": "0.1 eV"}}}, "run_times": {"this_calculation": ["G₀W₀@HSE06 quasiparticle energies with their ground state, 2 runs (28 atoms, 951 bands, 100 eV screening cutoff): 72 s (8 k-points) and 1.8 min (16 k-points) on 16 vCPUs (AMD EPYC).", "G₀W₀@r²SCAN quasiparticle energies with their ground state, 2 runs (28 atoms, 2 k-points): 13 s (951 bands, 100 eV screening cutoff) and 27 s (1,049 bands, 105 eV screening cutoff) on 4 vCPUs (AMD EPYC).", "G₀W₀@r²SCAN quasiparticle energies with their ground state (28 atoms, 2 k-points, 1,957 bands, 165 eV screening cutoff): 37 s on 16 vCPUs (Intel Xeon).", "G₀W₀@r²SCAN quasiparticle energies with their ground state (28 atoms, 2 k-points, 3,762 bands, 260 eV screening cutoff): 66 s on 60 vCPUs (AMD EPYC).", "r²SCAN single point with band energies (28 atoms, 24 k-points, bands at 4 k-points): 16 s on 4 vCPUs (AMD EPYC 9R45).", "r²SCAN+SOC single point with band energies (28 atoms, 24 k-points, with a search for the band edges over many further k-points): 34 s on 16 vCPUs (AMD EPYC).", "Together these used 2.3 vCPU-hours."]}}